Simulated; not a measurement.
{"reaction": "AsMeCl2 → AsCl2 + Me", "what": "Loss of Me from dichloro(methyl)arsine as a radical, in the gas", "ligands": {"Me": "methyl"}, "about": "Each species is calculated as one uncharged molecule in vacuum, in its lowest form found, whatever its form in a real solid, liquid or vapour. Molecules are chosen to fill series, and some have never been made.", "series": ["Loss of Me from MMeCl2 as a radical, in the gas", "Loss of X from AsCl2X as a radical, in the gas", "Loss of Me from AsMeZ2 as a radical, in the gas"], "method": {"program": "The DFT code, in Gaussian basis sets, with all electrons and scalar relativity (X2C).", "structures": "Shapes, conformers and spins were searched with the learned potential OrbMol-v2. The lowest few of each spin were then relaxed in PBE0-D3(BJ), which also gave the harmonic vibrations. That used x2c-TZVPPall on C and H, and the energies' basis on other atoms.", "energies": "Single points on those structures, each with a search for lower electronic states, in x2c-TZVPPall (quadruple zeta from K on) with added diffuse functions, and with no counterpoise correction. Open shells are unrestricted, and so is a singlet where that lowers it. Each species has the spin that is lowest in ωB97M-V, which is the main method. ωB97M(2) is a double hybrid.", "CCSD(T)": "On restricted Hartree–Fock orbitals, in x2c-TZVPPall, plus MP2's change on going to x2c-QZVPPall with added diffuse functions. Hf to Hg instead have cc-pwCVTZ-PP and cc-pwCVQZ-PP, with core potentials. The valence is correlated, with any shells just under it, and the rest is frozen. It isn't extrapolated to a complete basis.", "thermal_terms": "An ideal gas at 1 bar, of rigid rotors with PBE0-D3(BJ)'s unscaled harmonic vibrations. The entropy of modes under about 100 cm⁻¹ is damped by Grimme's formula. Only one conformer counts, so entropies and free energies of floppy molecules are rough. All the methods share these terms, and the spin–orbit shift.", "charges_and_bond_orders": "Intrinsic charges and spin populations come from the DFT code's own form of intrinsic atomic orbitals, and bond orders are Wiberg–Mayer indices in similar orbitals.", "spin_orbit_coupling": "Only degenerate radicals' first-order lowering is counted, from their PBE0 orbitals, or for a free atom from the DFT code's built-in PBE atom."}, "check_against_measurements": "On 36 measured main-group bond enthalpies (nearly all to H, halogens or alkyls, and none of them to Ga or In), ωB97M-V is off by a mean of 10 kJ/mol (3.1%), and passes the marks that were set beforehand. Its changes between like molecules are 18% off, and 40 of the 40 clear ones have the right sign. The other methods' mean errors are PBE0-D3(BJ) 4.7% on 39, r²SCAN-D4 5.4% on 39, ωB97M(2) 3.3%, CCSD(T) 3.3% on 38. Cases that the two ωB97M functionals were probably fitted to don't count for those.", "check_of_the_search": "Of 139 random reactions that were searched again, with 2.5 times the effort and other random starts, 0 of 263 species and 2 of 32 saddles came out over 4 kJ/mol lower. The largest fall in a barrier was 41 kJ/mol (13%). The reaction enthalpies moved by a mean of 0.1 kJ/mol (0.04%). That leaves out 1 whose repeat hadn't ended.", "products_less_reactants": {"enthalpy_at_298_K_kJ_per_mol": {"ωB97M-V": 262.9, "PBE0-D3(BJ)": 258.3, "r²SCAN-D4": 241.9, "ωB97M(2)": 270.5, "CCSD(T)": 262.8}, "agreement": "The 5 values agree on its sign. They span 29 kJ/mol, or 11% of ωB97M-V's.", "its_parts_kJ_per_mol": {"ωB97M-V electronic energy": 277.6, "spin–orbit shift": 0.0, "PBE0-D3(BJ) zero-point energy": -19.7, "heating to 298 K": 5.0}, "PBE0-D3(BJ)_entropy_at_298_K_J_per_mol_K": 157, "ωB97M-V_Gibbs_energy_at_1_bar_kJ_per_mol": {"298 K": 216, "500 K": 184, "700 K": 153}, "D3(BJ)_dispersion's_part_of_PBE0's_value_kJ_per_mol": 8.0}, "the_broken_bond_in_PBE0-D3(BJ)": {"ligand": "Me", "distances_Å": {"As–C": 1.947}, "bond_order": 0.98, "relaxed_force_constant_N_per_m": 248, "ligand's_intrinsic_charge_e": -0.14, "ligand's_Bader_charge_e": -0.22, "electronic_energy_to_part_the_unrelaxed_fragments_kJ_per_mol": 300, "their_relaxation_afterwards_kJ_per_mol": {"the rest": -1, "the ligand": -26}}, "ceilings_on_the_rate": {"method": "A rough ceiling, as no path was searched: the equilibrium constant, times the rate at which the two products would rejoin if every collision of hard spheres 5 Å across did so, and at most kT/h. A barrier to rejoining, a change of spin or the need to line up makes the real rate lower, perhaps by powers of ten. It's the forward rate alone, in the high-pressure limit, so a small molecule at a reactor's pressure can be far slower, and a surface far faster. The rates aren't checked against measurements, and an error of 10 kJ/mol changes one 8-fold at 300 °C. The methods share their entropies, whose error can be tenfold too, and isn't in the spread.", "200 °C": {"log10_of_the_rate_per_s": {"ωB97M-V": -10.8, "PBE0-D3(BJ)": -10.3, "r²SCAN-D4": -8.5, "ωB97M(2)": -11.6, "CCSD(T)": -10.8}, "spread_across_methods_in_powers_of_ten": 3.2, "in_ωB97M-V": {"set_by": "the products' parting", "ΔH_kJ_per_mol": 263, "log10_of_the_prefactor_of_exp(−ΔH/RT)_per_s": 18.3}}, "300 °C": {"log10_of_the_rate_per_s": {"ωB97M-V": -5.8, "PBE0-D3(BJ)": -5.3, "r²SCAN-D4": -3.8, "ωB97M(2)": -6.4, "CCSD(T)": -5.7}, "spread_across_methods_in_powers_of_ten": 2.6, "in_ωB97M-V": {"set_by": "the products' parting", "ΔH_kJ_per_mol": 263, "log10_of_the_prefactor_of_exp(−ΔH/RT)_per_s": 18.2}}, "400 °C": {"log10_of_the_rate_per_s": {"ωB97M-V": -2.2, "PBE0-D3(BJ)": -1.9, "r²SCAN-D4": -0.6, "ωB97M(2)": -2.8, "CCSD(T)": -2.2}, "spread_across_methods_in_powers_of_ten": 2.2, "in_ωB97M-V": {"set_by": "the products' parting", "ΔH_kJ_per_mol": 262, "log10_of_the_prefactor_of_exp(−ΔH/RT)_per_s": 18.1}}}, "species": [{"species": "AsMeCl2", "name": "dichloro(methyl)arsine", "formula": "CH3AsCl2", "spin": "singlet", "starts_relaxed": {"by the learned potential": 24, "by DFT, until clearly higher": 3}, "in_PBE0-D3(BJ)": {"bonds_to_the_centre": [{"ligand": "Me", "count": 1, "distances_Å": {"As–C": 1.947}, "bond_order": 0.98, "relaxed_force_constant_N_per_m": 248, "ligand's_intrinsic_charge_e": -0.14}, {"ligand": "Cl", "count": 2, "distances_Å": {"As–Cl": 2.184}, "bond_order": 0.89, "relaxed_force_constant_N_per_m": 221, "ligand's_intrinsic_charge_e": -0.31}], "angles_degrees": {"C–As–Cl": [96], "Cl–As–Cl": [100]}, "centre's_charge_e": {"intrinsic": 0.75, "Bader": 1.22}, "dipole_moment_D": 2.62, "highest_filled_level_eV": -7.81, "orbital_gap_eV": 6.33, "zero_point_energy_kJ_per_mol": 103.8, "entropy_at_298_K_J_per_mol_K": 338, "strongest_harmonic_infrared_bands_[cm⁻¹,km/mol]": [[387, 83], [405, 31], [591, 15], [839, 15], [1440, 17]], "atoms_Å": "As 0.000 0.000 0.000; C -0.876 0.732 1.578; H -1.334 -0.094 2.122; H -1.644 1.430 1.244; H -0.148 1.241 2.204; Cl 1.023 1.840 -0.581; Cl 1.605 -1.024 1.071"}}, {"species": "AsCl2", "name": "arsenic dichloride", "formula": "AsCl2", "spin": "doublet", "⟨S²⟩_in_ωB97M-V": 0.753, "starts_relaxed": {"by the learned potential": 8, "by DFT, until clearly higher": 3}, "in_PBE0-D3(BJ)": {"bonds_to_the_centre": [{"ligand": "Cl", "count": 2, "distances_Å": {"As–Cl": 2.158}, "bond_order": 1.02, "relaxed_force_constant_N_per_m": 240, "ligand's_intrinsic_charge_e": -0.25}], "angles_degrees": {"Cl–As–Cl": [101]}, "centre's_charge_e": {"intrinsic": 0.51, "Bader": 0.94}, "centre's_intrinsic_spin_population": 0.87, "dipole_moment_D": 1.55, "highest_filled_level_eV": -6.62, "orbital_gap_eV": 3.27, "zero_point_energy_kJ_per_mol": 5.9, "entropy_at_298_K_J_per_mol_K": 300, "strongest_harmonic_infrared_bands_[cm⁻¹,km/mol]": [[161, 1], [402, 94], [425, 27]], "atoms_Å": "As 0.000 0.000 0.000; Cl -0.636 -0.340 2.035; Cl 1.791 -1.202 -0.069"}}, {"species": "Me", "name": "methyl radical", "formula": "CH3", "smiles": "[CH3]", "spin": "doublet", "⟨S²⟩_in_ωB97M-V": 0.753}], "run_times": ["search over shapes, conformers and spins, with the learned potential OrbMol-v2, 3 runs (3 to 7 atoms): 11 to 42 s each on 4 vCPUs (AMD EPYC).", "PBE0-D3(BJ) relaxations and vibrations, in the DFT code, 3 runs (3 to 7 atoms): 14 to 208 s each on 4 vCPUs (AMD EPYC, Intel Xeon).", "single points in four functionals, with PBE0's charges and bond orders, in the DFT code, 3 runs (3 to 7 atoms): 15 to 56 s each on 4 vCPUs (AMD EPYC).", "CCSD(T) in a triple-zeta basis, and MP2 in a quadruple-zeta one, in the DFT code (7 atoms): 30 s on 8 vCPUs (AMD EPYC).", "CCSD(T) in a triple-zeta basis, and MP2 in a quadruple-zeta one, in the DFT code, 2 runs (3 to 4 atoms): 4 to 23 s each on 4 vCPUs (AMD EPYC).", "PBE0-D3(BJ) single points of the two unrelaxed fragments, in the DFT code (3 atoms): 8 s on 4 vCPUs (AMD EPYC)."]}